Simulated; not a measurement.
{"material": "amorphous SiO₂/largely crystalline HfO₂ with an oxide layer of 75% Zr and 25% Pm", "family": "dipole layers between amorphous silica and largely crystalline hafnia", "design": {"dopant": "Zr", "codopant": "Pm", "share": 25}, "added_cations_1e14_per_cm2": {"Pm": 1.81, "Zr": 5.44}, "method": "Learned potentials made this structure. NEP89 quenched the two films, and PET-MAD relaxed them, and then, with every mass set to 25 u, melted the middle of the stack at 5000 K, held it at 3200 K for 4.5 ps, cooled it to 1400 K in 9 ps and then to 100 K, and relaxed it. r²SCAN in our DFT code at 500 eV (PAW, Γ point, dipole correction) then relaxed it for up to 12 steps, towards 0.12 eV/Å. Atoms tagged 0 stayed where the potentials put them, and those tagged 2 moved as one body. The undoped stacks' and crystalline oxides' values were calculated beforehand in our DFT code, with the same PAW files. A threshold shift is the vacuum step of a blank, which is the same stack with a layer of HfO₂, less this stack's. The learned potential is poor for open 4f shells, so it melted La in place of Pm, and only the DFT relaxation tells the two apart. There Pm is trivalent, with its 4f electrons held in the core, so their levels are left out of the gap.", "check_against_measurements": "This method missed its check: for six elements, differences between mean shifts were 0.32 V off, where 0.25 was allowed and predicting no change gives 0.44. That supports a large change's direction, and not its size. The other quantities are unchecked. No measured shift was compared for Pm. No measured shift was compared for Zr.", "limits": "There is no silicon channel, gate metal or fixed charge, and the layer was put at the interface by hand. The potentials have no explicit long-range electrostatics. PET-MAD's energies favour large dipoles more than r²SCAN's do, so it probably exaggerates differences between layers. The slab's free faces can set its gap. The melt's height is fixed by an assumed volume for each oxide, which the added thickness mostly repeats.", "note": "This is one small glass. Its step scatters from glass to glass by 0.6 to 1.2 V, depending on the layer, so only the mean of many is a prediction. A state's shares are as our DFT code divides it among the atoms, and another division would give other shares.", "caution": "Some of these results are doubtful; see the notes after them.", "zero_of_the_shifts": "The blank only adds HfO₂ to HfO₂, which should shift nothing, yet its vacuum step lies 0.26 ± 0.05 V from that of the stack with no layer, for an unknown cause. So the zero of these shifts is unsure by about that much, and those from the blank were mostly more negative than the measured ones. This layer's mean shift is negative from the blank and positive from the stack with no layer, so the calculation doesn't show which way it moves a threshold.", "threshold_shift_of_all_cells_V": {"mean": -0.224, "standard_error": 0.069, "cells": 126, "mean_from_the_stack_with_no_layer": 0.037}, "r2SCAN": {"vacuum_step_hafnia_less_silica_eV": -0.803, "slab_gap_eV": 4.207, "highest_filled_state_shares": {"O": 0.96, "Si": 0.0, "Hf": 0.01, "Zr": 0.03, "Pm": 0.01}, "lowest_empty_state_shares": {"O": 0.39, "Si": 0.0, "Hf": 0.61, "Zr": 0.0, "Pm": 0.0}, "threshold_shift_V": -0.204, "largest_force_left_eV_per_angstrom": 0.08, "dopants": {"Pm": {"effective_coordination_number": 4.58, "oxygen_bond_angstrom": 2.313, "share_of_its_oxygens_on_Si": 0.11, "share_of_its_oxygens_on_Hf": 0.44}, "Zr": {"effective_coordination_number": 5.18, "oxygen_bond_angstrom": 2.083, "share_of_its_oxygens_on_Si": 0.25, "share_of_its_oxygens_on_Hf": 0.5}}, "Si_O_Si_bridges": 45, "oxygens_on_one_Si": 6, "O_O_bonds": 0}, "structure_from_the_learned_potentials": {"cell_angstrom": [10.5, 10.5, 29.0], "elements": "O Si O Si O O O O O O Si O Si O O O O Si O Si O O O Si O O Si O O O O Si Si Si O O Si O Si O O O O O O O Si Si Si O Si O Si Si O Si O O O O Si O Si Si O O O O O O Si O O Hf O O Hf Hf Hf Hf O Hf O O Hf O Hf Hf Hf Hf O Hf O O O Hf O O Hf Hf O O O O O O O O O O O Hf Hf O O O O O Hf O Hf Hf O Hf Hf O O O Hf O O O O O O O Hf O O O O O O O Zr O O O Pm O Zr Zr Pm O Zr O O O O O O Zr O O Zr O O", "tags": "01110011101001001010010001100110000011100011000111010000011110111111101121121222211212222111122112211222212212121121222121121112222112111112121111111111111111111111111", "positions_angstrom": [[3.092, 1.121, 7.499], [9.959, 8.907, 13.034], [5.31, 5.941, 9.781], [6.245, 9.259, 11.032], [2.183, 6.984, 5.708], [3.866, 6.94, 7.748], [1.994, 2.208, 9.549], [9.83, 8.586, 9.209], [3.016, 1.152, 11.822], [9.058, 6.115, 8.417], [3.647, 10.282, 12.444], [5.565, 9.463, 7.34], [1.804, 0.98, 8.464], [0.08, 6.43, 10.522], [3.583, 2.873, 5.685], [0.832, 9.074, 6.346], [9.365, 0.735, 9.602], [8.568, 6.41, 6.906], [1.374, 10.256, 9.518], [7.041, 9.083, 7.902], [3.903, 4.361, 7.982], [0.267, 9.63, 14.28], [1.005, 6.893, 8.019], [4.42, 4.039, 6.468], [9.868, 6.897, 6.017], [6.295, 7.731, 11.662], [7.292, 1.537, 11.822], [9.535, 0.22, 5.338], [8.294, 2.97, 7.967], [0.868, 2.624, 11.998], [4.71, 9.744, 11.325], [8.001, 0.454, 5.871], [0.483, 0.132, 6.073], [3.167, 1.306, 5.894], [6.786, 10.088, 5.133], [8.024, 4.979, 6.284], [2.891, 5.323, 11.454], [6.499, 5.197, 12.223], [9.832, 3.162, 11.768], [7.524, 7.674, 7.148], [7.779, 2.079, 5.692], [0.487, 0.898, 7.52], [6.801, 9.063, 9.507], [9.674, 4.694, 12.303], [7.997, 10.326, 7.4], [5.934, 3.531, 6.674], [3.774, 6.914, 6.104], [8.612, 2.206, 9.387], [2.252, 2.382, 11.142], [2.486, 9.273, 12.922], [7.532, 3.424, 6.616], [4.104, 6.201, 12.027], [3.947, 5.738, 8.855], [5.308, 9.598, 5.743], [4.627, 8.132, 5.392], [0.841, 7.464, 6.495], [4.285, 0.281, 5.326], [7.235, 2.049, 10.252], [7.176, 10.387, 11.739], [10.204, 7.286, 12.954], [10.31, 9.954, 9.982], [4.343, 5.45, 5.64], [10.257, 7.005, 9.077], [5.616, 6.236, 11.387], [9.598, 3.242, 10.16], [1.623, 5.574, 12.427], [3.147, 3.707, 11.509], [2.703, 5.718, 9.894], [10.21, 9.614, 11.582], [1.712, 0.873, 5.261], [0.089, 6.005, 12.073], [8.768, 2.091, 12.374], [3.726, 3.125, 21.86], [6.829, 8.315, 18.06], [8.232, 8.27, 16.462], [8.926, 8.371, 23.815], [1.481, 8.392, 18.095], [10.223, 3.12, 23.443], [2.312, 8.373, 22.342], [4.975, 3.121, 23.445], [6.447, 10.121, 22.053], [6.471, 1.184, 18.414], [2.814, 6.64, 18.158], [8.975, 6.62, 21.857], [9.149, 10.141, 19.758], [8.926, 1.373, 23.815], [10.223, 6.62, 23.443], [10.224, 10.12, 23.444], [7.56, 1.371, 22.339], [1.287, 4.882, 18.16], [2.853, 8.381, 20.075], [3.519, 3.054, 19.733], [2.246, 5.035, 16.243], [8.975, 10.12, 21.858], [3.677, 8.374, 23.818], [6.486, 5.022, 18.625], [10.239, 1.34, 19.255], [3.677, 4.877, 23.819], [2.311, 4.874, 22.343], [3.892, 6.451, 19.818], [4.576, 3.141, 14.606], [0.867, 4.871, 23.865], [3.677, 1.374, 23.818], [8.927, 4.872, 23.816], [1.198, 6.623, 22.054], [7.931, 6.437, 18.234], [8.977, 3.121, 21.857], [6.12, 8.37, 23.863], [2.214, 2.935, 18.164], [6.448, 3.12, 22.054], [4.944, 1.63, 19.629], [4.974, 10.12, 23.444], [0.837, 1.295, 17.468], [7.916, 8.39, 20.098], [6.119, 1.37, 23.866], [7.263, 2.69, 15.058], [1.198, 3.121, 22.056], [1.198, 10.123, 22.055], [7.561, 4.871, 22.34], [7.509, 3.161, 18.198], [2.31, 1.372, 22.344], [9.354, 6.684, 19.629], [2.539, 8.277, 16.138], [7.56, 8.371, 22.34], [3.732, 10.297, 19.71], [2.432, 4.875, 20.093], [5.478, 9.784, 18.792], [3.726, 10.122, 21.86], [4.974, 6.62, 23.443], [6.447, 6.62, 22.053], [3.726, 6.624, 21.859], [7.806, 4.795, 20.253], [7.821, 1.374, 20.204], [0.869, 8.371, 23.867], [0.273, 9.75, 17.055], [2.531, 1.375, 20.337], [9.091, 3.175, 19.596], [4.947, 4.586, 19.872], [10.476, 8.59, 19.614], [0.869, 1.37, 23.867], [5.34, 1.478, 16.866], [6.119, 4.87, 23.865], [5.645, 6.976, 19.171], [2.357, 10.32, 18.267], [4.004, 6.326, 16.265], [7.744, 5.161, 15.112], [9.585, 1.412, 16.302], [4.206, 0.109, 13.978], [2.218, 3.39, 14.664], [5.068, 4.994, 17.224], [8.968, 3.471, 15.865], [8.99, 9.979, 15.726], [7.015, 7.388, 14.698], [8.522, 9.028, 13.741], [5.711, 1.309, 14.939], [5.554, 7.758, 16.562], [6.177, 2.121, 12.799], [10.305, 4.841, 19.786], [7.091, 10.448, 15.308], [7.954, 10.228, 18.097], [10.208, 3.566, 17.632], [6.196, 4.199, 14.038], [0.246, 6.669, 18.038], [1.958, 1.178, 15.68], [2.218, 9.797, 14.92], [10.451, 3.617, 14.715], [5.038, 5.903, 14.599]]}, "structure_after_r2SCAN": {"cell_angstrom": [10.5, 10.5, 29.0], "elements": "O Si O Si O O O O O O Si O Si O O O O Si O Si O O O Si O O Si O O O O Si Si Si O O Si O Si O O O O O O O Si Si Si O Si O Si Si O Si O O O O Si O Si Si O O O O O O Si O O Hf O O Hf Hf Hf Hf O Hf O O Hf O Hf Hf Hf Hf O Hf O O O Hf O O Hf Hf O O O O O O O O O O O Hf Hf O O O O O Hf O Hf Hf O Hf Hf O O O Hf O O O O O O O Hf O O O O O O O Zr O O O Pm O Zr Zr Pm O Zr O O O O O O Zr O O Zr O O", "tags": "01110011101001001010010001100110000011100011000111010000011110111111101121121222211212222111122112211222212212121121222121121112222112111112121111111111111111111111111", "positions_angstrom": [[3.092, 1.121, 7.499], [9.971, 8.874, 12.93], [5.331, 5.971, 9.713], [6.291, 9.221, 11.002], [2.183, 6.984, 5.708], [3.866, 6.94, 7.748], [1.956, 2.237, 9.502], [9.83, 8.586, 9.131], [3.06, 1.113, 11.662], [9.058, 6.115, 8.417], [3.673, 10.239, 12.284], [5.565, 9.463, 7.34], [1.804, 0.98, 8.464], [0.125, 6.456, 10.5], [3.583, 2.873, 5.685], [0.832, 9.074, 6.346], [9.399, 0.713, 9.555], [8.568, 6.41, 6.906], [1.412, 10.234, 9.484], [7.041, 9.083, 7.902], [3.903, 4.361, 7.982], [0.287, 9.628, 14.132], [1.005, 6.893, 8.019], [4.42, 4.039, 6.468], [9.868, 6.897, 6.017], [6.339, 7.701, 11.66], [7.317, 1.518, 11.737], [9.535, 0.22, 5.338], [8.294, 2.97, 7.967], [0.915, 2.596, 11.972], [4.742, 9.687, 11.189], [8.001, 0.454, 5.871], [0.483, 0.132, 6.073], [3.167, 1.306, 5.894], [6.786, 10.088, 5.133], [8.024, 4.979, 6.284], [2.924, 5.296, 11.42], [6.575, 5.119, 12.018], [9.872, 3.135, 11.734], [7.524, 7.674, 7.148], [7.779, 2.079, 5.692], [0.487, 0.898, 7.52], [6.85, 9.003, 9.493], [9.689, 4.685, 12.199], [7.997, 10.326, 7.4], [5.934, 3.531, 6.674], [3.774, 6.914, 6.104], [8.658, 2.186, 9.352], [2.276, 2.371, 11.081], [2.505, 9.232, 12.741], [7.532, 3.424, 6.616], [4.15, 6.166, 11.952], [3.947, 5.738, 8.855], [5.308, 9.598, 5.743], [4.627, 8.132, 5.392], [0.841, 7.464, 6.495], [4.285, 0.281, 5.326], [7.267, 2.021, 10.177], [7.198, 10.374, 11.682], [10.231, 7.252, 12.926], [10.337, 9.932, 9.913], [4.343, 5.45, 5.64], [10.258, 7.006, 9.061], [5.661, 6.214, 11.314], [9.663, 3.2, 10.121], [1.656, 5.535, 12.394], [3.178, 3.681, 11.474], [2.696, 5.697, 9.873], [10.241, 9.569, 11.492], [1.712, 0.873, 5.261], [0.123, 5.984, 12.032], [8.792, 2.059, 12.306], [3.844, 3.13, 21.478], [6.946, 8.318, 17.74], [8.349, 8.247, 16.203], [9.044, 8.376, 23.432], [1.625, 8.386, 17.828], [10.341, 3.125, 23.061], [2.43, 8.378, 21.96], [5.093, 3.126, 23.062], [6.564, 10.126, 21.67], [6.601, 1.191, 18.082], [2.944, 6.625, 17.823], [9.093, 6.625, 21.475], [9.306, 10.152, 19.396], [9.044, 1.378, 23.432], [10.341, 6.625, 23.06], [10.342, 10.125, 23.061], [7.678, 1.376, 21.957], [1.415, 4.907, 17.827], [2.972, 8.389, 19.686], [3.667, 3.042, 19.35], [2.343, 5.062, 15.895], [9.093, 10.124, 21.475], [3.795, 8.379, 23.436], [6.614, 5.016, 18.232], [10.376, 1.374, 18.959], [3.794, 4.882, 23.436], [2.428, 4.879, 21.961], [4.04, 6.425, 19.458], [4.569, 3.184, 14.386], [0.985, 4.876, 23.483], [3.794, 1.379, 23.435], [9.044, 4.877, 23.433], [1.316, 6.628, 21.672], [8.066, 6.412, 17.883], [9.094, 3.126, 21.474], [6.238, 8.375, 23.48], [2.323, 2.952, 17.797], [6.566, 3.125, 21.672], [5.103, 1.615, 19.348], [5.092, 10.125, 23.062], [0.963, 1.306, 17.181], [8.041, 8.405, 19.724], [6.237, 1.375, 23.483], [7.262, 2.709, 14.883], [1.315, 3.126, 21.673], [1.316, 10.128, 21.672], [7.679, 4.876, 21.957], [7.642, 3.162, 17.825], [2.428, 1.377, 21.961], [9.474, 6.685, 19.281], [2.632, 8.251, 15.857], [7.678, 8.376, 21.957], [3.878, 10.312, 19.342], [2.571, 4.858, 19.723], [5.628, 9.806, 18.433], [3.844, 10.127, 21.477], [5.092, 6.625, 23.061], [6.564, 6.625, 21.67], [3.844, 6.629, 21.476], [7.925, 4.796, 19.877], [7.939, 1.373, 19.829], [0.986, 8.376, 23.484], [0.373, 9.782, 16.836], [2.653, 1.378, 19.944], [9.226, 3.207, 19.251], [5.083, 4.574, 19.484], [10.612, 8.583, 19.328], [0.986, 1.375, 23.485], [5.314, 1.591, 16.669], [6.237, 4.875, 23.483], [5.788, 6.968, 18.835], [2.541, 10.33, 17.868], [4.093, 6.372, 15.916], [7.83, 5.16, 14.883], [9.684, 1.434, 16.056], [4.228, 0.077, 13.807], [2.248, 3.375, 14.428], [5.184, 5.028, 16.853], [9.017, 3.476, 15.632], [9.021, 10.018, 15.546], [7.168, 7.316, 14.509], [8.512, 9.017, 13.573], [5.703, 1.333, 14.763], [5.67, 7.776, 16.245], [6.172, 2.118, 12.656], [10.446, 4.866, 19.481], [7.107, 10.512, 15.191], [8.113, 10.243, 17.744], [10.297, 3.626, 17.346], [6.221, 4.198, 13.857], [0.384, 6.69, 17.717], [2.005, 1.241, 15.358], [2.253, 9.807, 14.714], [10.494, 3.604, 14.469], [5.194, 5.988, 14.294]]}, "notes_on_the_results": {"known_limit": "Where our DFT code holds a lanthanide's 4f shell in the core, it uses pslibrary's PAW files with an added f projector. That projector was set by agreement with VASP, so a repeat in VASP isn't wholly independent. "}, "run_times": ["melt and quench of 2 cells with the learned potential PET-MAD, 64 runs (167 atoms): 2,367 to 5,759 s each on 4 vCPUs (AMD EPYC, Intel Xeon).", "r²SCAN relaxation in our DFT code, 127 runs (167 atoms): 127 to 958 s each on 16 vCPUs (AMD EPYC, Intel Xeon).", "HSE06 single point in our DFT code, 4 runs (167 atoms): 510 to 1,216 s each on 16 vCPUs (AMD EPYC, Intel Xeon)."]}